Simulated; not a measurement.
{"material": "amorphous Al₁O₁.₂₉N₀.₁₄ on monolayer MoSe₂", "family": "amorphous insulators on monolayer channels", "design": {"channel": "MoSe2", "host": "Al", "guest": null, "share": 0.4, "nitrogen": 0.1}, "what": "one periodic stack of amorphous Al₁O₁.₂₉N₀.₁₄ and monolayer MoSe₂, with two interfaces", "formula": "Al61Mo12H8N9O82Se24", "method": "A stack is periodic, with one perfect trigonal prismatic sheet of 12 formula units between the two faces of a film of the insulator. The film was melted and quenched alone by the learned potential PET-MAD, with every mass set to 25 u, and four hydrogens on each face, which extra anions balance (two H₂O in an oxide). Restraints kept it within 21 Å, the anions apart, and each hydrogen on an anion near its face. That potential, with D3's dispersion, laid the sheet on the film and set the stack's height. Then r²SCAN+rVV10 relaxed its atoms for up to about eight steps at Γ, and r²SCAN at one other k-point lined up the sheet and the film's middle by the potentials at their atoms. The insulator's edges are medians over 6 cells of the glass alone, which PET-MAD quenched and r²SCAN relaxed. They are from PBE0 with 1/ε∞ of exact exchange, in one snapshot of PET-MAD's zero-point and 300 K vibrations. The sheet is cut from the 2H crystal, as r²SCAN+rVV10 relaxes that. Its edges are the free sheet's in HSE06, each moved as spin–orbit coupling moves r²SCAN's. The code is our DFT code, but for the crystal, the spin–orbit shifts and the glass's ε∞, which are VASP's.", "check_against_measurements": {"summary": "This method failed its check, against 20 barriers for holes by photoemission on MoS₂ and WS₂ of one or more layers. A change of insulator was 1.31 eV off (root mean square), where 0.5 was allowed and predicting no change gives 1.28. The values were 1.0 eV off, and the worst, one each of TiO₂ and ZnO, 2.5 eV. Three changes of channel on silica were 0.95 eV off, against 0.57. Six conduction edges by internal photoemission were from 0.4 eV too low to 1.4 eV too high. These figures are from before hydrogen was tethered to the anions in the melt. The channel's gap, which the barrier for electrons subtracts, is unchecked, as are the density, the permittivity and the bonds.", "properties": {}}, "caveats": ["The barriers rest on the dipoles of the film's faces, which the potential and the assumed amount of hydrogen set, and the standard errors leave that out. The potential feels no long-range field, and nothing keeps a film unpolarised. So a stack's barriers are for the film's middle, between faces whose own can differ by 2 eV. An insulator that is grown on a sheet may meet it quite differently, and its screening of the sheet's gap isn't included.", "A stack has a gap if r²SCAN gives it over 0.3 eV at its one k-point. The others are averaged in, and the mean is unsound if they are the majority.", "By our own rule, a cell is partly crystallised if its cations' strongest Bragg peak is over half a perfect crystal's. Glassy ones have 0.15 to 0.4 of it, and some lie between.", "The hybrid's gaps of these glasses can miss those of real films by about 2 eV either way. Silica's is 9.9 eV against a measured 8.9 (Afanas'ev and Stesmans, 2000).", "The quick quench leaves defects in some films, such as molecules of water, or silicon with under four anions."], "this_stack": {"electron_barrier_ev": 1.703, "hole_barrier_ev": 2.977, "r2scan_gap_at_one_k_point_ev": 1.911}, "mean_of_all_stacks": {"electron_barrier_ev": 1.577, "hole_barrier_ev": 3.103, "percent_with_a_gap": 100.0}, "partly_crystallised": false, "strongest_bragg_peak_of_the_cations": 0.193, "closest_pair_across_without_hydrogen": {"atoms": "Se–O", "angstrom": 2.86}, "hydrogens_on_no_anion": 0, "oxygens_with_two_or_more_hydrogens": 0, "quench_ps": 14.4, "structure_from_learned_potential": {"lattice_angstrom": [[11.46, 0.0, 0.0], [-5.73, 9.924, 0.0], [0.0, 0.0, 25.805]], "sites_fractional": [["Mo", 0.1757, 0.6637, 0.0586], ["Se", 0.8419, 0.3287, 0.9945], ["Se", 0.8427, 0.3313, 0.1235], ["Mo", 0.3421, 0.9973, 0.0593], ["Se", 0.0087, 0.6637, 0.9946], ["Se", 0.0093, 0.6626, 0.123], ["Mo", 0.1746, 0.1641, 0.06], ["Se", 0.844, 0.832, 0.9947], ["Se", 0.8422, 0.8298, 0.1233], ["Mo", 0.3409, 0.4962, 0.0586], ["Se", 0.0095, 0.164, 0.9952], ["Se", 0.0083, 0.1647, 0.1241], ["Mo", 0.5107, 0.8314, 0.0575], ["Se", 0.1746, 0.4965, 0.9945], ["Se", 0.1763, 0.4985, 0.1231], ["Mo", 0.5084, 0.3324, 0.0604], ["Se", 0.1751, 0.9973, 0.9956], ["Se", 0.1752, 0.9967, 0.1234], ["Mo", 0.6778, 0.6641, 0.0582], ["Se", 0.3403, 0.329, 0.9961], ["Se", 0.3411, 0.3318, 0.1243], ["Mo", 0.8434, 0.9979, 0.0596], ["Se", 0.5092, 0.663, 0.9939], ["Se", 0.5107, 0.663, 0.1202], ["Mo", 0.6767, 0.1644, 0.0595], ["Se", 0.3424, 0.8316, 0.9942], ["Se", 0.3442, 0.8302, 0.1214], ["Mo", 0.8423, 0.4963, 0.0587], ["Se", 0.5086, 0.1672, 0.9971], ["Se", 0.5088, 0.164, 0.1238], ["Mo", 0.0085, 0.8296, 0.0593], ["Se", 0.6747, 0.4957, 0.9948], ["Se", 0.6776, 0.4989, 0.1234], ["Mo", 0.0087, 0.33, 0.0593], ["Se", 0.679, 0.9993, 0.9949], ["Se", 0.6744, 0.996, 0.1231], ["Al", 0.3507, 0.2561, 0.4829], ["O", 0.2599, 0.0494, 0.8616], ["Al", 0.4701, 0.5541, 0.4236], ["Al", 0.0022, 0.6812, 0.6127], ["Al", 0.3769, 0.1732, 0.5702], ["O", 0.236, 0.7748, 0.4108], ["O", 0.2911, 0.2081, 0.3397], ["O", 0.9303, 0.6611, 0.412], ["Al", 0.6278, 0.2065, 0.3952], ["Al", 0.0006, 0.5216, 0.2994], ["N", 0.3281, 0.7283, 0.3095], ["Al", 0.0817, 0.6975, 0.4475], ["Al", 0.7977, 0.3656, 0.6779], ["N", 0.4515, 0.0765, 0.3766], ["N", 0.5633, 0.6017, 0.8023], ["Al", 0.4945, 0.6973, 0.7708], ["O", 0.1165, 0.8468, 0.4887], ["O", 0.3007, 0.6122, 0.616], ["Al", 0.9649, 0.1683, 0.8201], ["Al", 0.7114, 0.1868, 0.8653], ["O", 0.5254, 0.6457, 0.4876], ["O", 0.8614, 0.6482, 0.7672], ["O", 0.0504, 0.3543, 0.8181], ["O", 0.1132, 0.9274, 0.3801], ["Al", 0.7077, 0.7381, 0.3497], ["O", 0.3352, 0.4845, 0.2543], ["O", 0.2742, 0.1181, 0.4426], ["Al", 0.1876, 0.602, 0.7385], ["O", 0.0647, 0.0576, 0.6912], ["O", 0.6439, 0.1886, 0.4609], ["N", 0.8628, 0.3696, 0.7442], ["O", 0.4041, 0.966, 0.4866], ["O", 0.5745, 0.7014, 0.3048], ["O", 0.1109, 0.5492, 0.2491], ["Al", 0.6786, 0.5747, 0.7645], ["O", 0.1641, 0.2874, 0.6307], ["O", 0.8723, 0.276, 0.6488], ["O", 0.8249, 0.8769, 0.6727], ["O", 0.0984, 0.5207, 0.3636], ["Al", 0.9584, 0.2882, 0.7144], ["Al", 0.4832, 0.0538, 0.3076], ["Al", 0.7124, 0.0344, 0.7864], ["O", 0.1296, 0.8501, 0.7666], ["O", 0.7295, 0.1361, 0.37], ["Al", 0.95, 0.4324, 0.8056], ["O", 0.4323, 0.7431, 0.2229], ["Al", 0.687, 0.2996, 0.7723], ["O", 0.3125, 0.3346, 0.809], ["O", 0.5277, 0.8969, 0.4266], ["O", 0.7357, 0.4657, 0.4803], ["N", 0.9479, 0.1669, 0.5526], ["Al", 0.2105, 0.3969, 0.7874], ["N", 0.5457, 0.0689, 0.8886], ["O", 0.0841, 0.1468, 0.8513], ["Al", 0.1198, 0.9789, 0.4456], ["Al", 0.5037, 0.803, 0.2873], ["O", 0.6451, 0.6053, 0.401], ["O", 0.7015, 0.6138, 0.6965], ["Al", 0.9882, 0.9227, 0.6471], ["Al", 0.8775, 0.5293, 0.5206], ["O", 0.2561, 0.2128, 0.545], ["O", 0.8003, 0.3542, 0.8438], ["Al", 0.7454, 0.5305, 0.4168], ["O", 0.1253, 0.2906, 0.7345], ["Al", 0.2835, 0.0623, 0.3553], ["O", 0.8789, 0.5351, 0.6525], ["Al", 0.2512, 0.1951, 0.8547], ["Al", 0.1622, 0.7691, 0.8187], ["O", 0.804, 0.1058, 0.8488], ["O", 0.2967, 0.7184, 0.5119], ["O", 0.0315, 0.5712, 0.4931], ["O", 0.5697, 0.4501, 0.2867], ["Al", 0.8726, 0.6532, 0.6974], ["O", 0.8414, 0.7308, 0.3234], ["N", 0.8702, 0.1165, 0.7501], ["Al", 0.7571, 0.1654, 0.2992], ["O", 0.5798, 0.978, 0.2922], ["Al", 0.5957, 0.0224, 0.4969], ["Al", 0.2751, 0.318, 0.3793], ["Al", 0.8719, 0.0276, 0.5069], ["O", 0.5609, 0.8632, 0.525], ["O", 0.3209, 0.8283, 0.8365], ["Al", 0.2776, 0.5953, 0.2532], ["Al", 0.4881, 0.0448, 0.6017], ["Al", 0.267, 0.8623, 0.5297], ["O", 0.6137, 0.1239, 0.5534], ["O", 0.6122, 0.4013, 0.7894], ["O", 0.3223, 0.0005, 0.5731], ["O", 0.7991, 0.8533, 0.5301], ["O", 0.0392, 0.9812, 0.5843], ["Al", 0.6523, 0.2822, 0.5158], ["Al", 0.9055, 0.9892, 0.7267], ["O", 0.6272, 0.2187, 0.2923], ["O", 0.2622, 0.7497, 0.7022], ["O", 0.7602, 0.0455, 0.4679], ["Al", 0.7025, 0.9891, 0.4046], ["Al", 0.624, 0.7524, 0.5412], ["O", 0.0857, 0.6009, 0.7934], ["O", 0.2046, 0.8158, 0.2146], ["O", 0.3052, 0.9767, 0.2972], ["Al", 0.3946, 0.9343, 0.4204], ["O", 0.4743, 0.9074, 0.6292], ["O", 0.5667, 0.8759, 0.7998], ["N", 0.028, 0.7943, 0.6673], ["Al", 0.987, 0.7682, 0.3536], ["Al", 0.4508, 0.1971, 0.687], ["O", 0.3674, 0.6369, 0.4207], ["O", 0.0677, 0.7067, 0.3145], ["Al", 0.2041, 0.8714, 0.7038], ["Al", 0.666, 0.3871, 0.3065], ["Al", 0.6496, 0.7258, 0.6653], ["Al", 0.9551, 0.8544, 0.5318], ["O", 0.9025, 0.9079, 0.783], ["Al", 0.4879, 0.4286, 0.823], ["O", 0.6278, 0.2783, 0.7044], ["O", 0.9988, 0.9884, 0.4816], ["Al", 0.2216, 0.7982, 0.2807], ["O", 0.3924, 0.4826, 0.3584], ["O", 0.107, 0.2748, 0.3872], ["Al", 0.1742, 0.4497, 0.6349], ["O", 0.0306, 0.7794, 0.8557], ["Al", 0.1943, 0.6103, 0.5602], ["O", 0.3039, 0.5721, 0.7739], ["O", 0.8351, 0.5037, 0.2851], ["O", 0.62, 0.1253, 0.7951], ["Al", 0.2668, 0.6547, 0.3734], ["O", 0.366, 0.3812, 0.4432], ["Al", 0.464, 0.5129, 0.2958], ["O", 0.908, 0.682, 0.5566], ["Al", 0.9708, 0.8104, 0.794], ["O", 0.4299, 0.3206, 0.8803], ["O", 0.4902, 0.2016, 0.6204], ["O", 0.4889, 0.2702, 0.5195], ["O", 0.9101, 0.332, 0.3143], ["O", 0.363, 0.2804, 0.6969], ["O", 0.1541, 0.7317, 0.5818], ["O", 0.0741, 0.445, 0.581], ["O", 0.8143, 0.3707, 0.5529], ["O", 0.1041, 0.4688, 0.6933], ["Al", 0.4061, 0.7568, 0.66], ["O", 0.6112, 0.6887, 0.6015], ["O", 0.3417, 0.0277, 0.6978], ["Al", 0.9095, 0.2922, 0.5785], ["O", 0.6874, 0.3806, 0.3772], ["O", 0.8336, 0.1263, 0.2501], ["N", 0.5191, 0.7325, 0.7024], ["Al", 0.0277, 0.3471, 0.3599], ["O", 0.7534, 0.8907, 0.3766], ["Al", 0.0972, 0.1688, 0.5745], ["Al", 0.4454, 0.7464, 0.476], ["Al", 0.483, 0.9519, 0.8343], ["Al", 0.1973, 0.2275, 0.691], ["H", 0.7824, 0.0402, 0.2337], ["H", 0.234, 0.9084, 0.207], ["H", 0.8388, 0.5915, 0.284], ["H", 0.4781, 0.7207, 0.1966], ["H", 0.3441, 0.0586, 0.8738], ["H", 0.0763, 0.8602, 0.8772], ["H", 0.5229, 0.0314, 0.9249], ["H", 0.4795, 0.2979, 0.9045]]}, "structure_after_r2scan": {"lattice_angstrom": [[11.46, 0.0, 0.0], [-5.73, 9.924, 0.0], [0.0, 0.0, 25.805]], "sites_fractional": [["Mo", 0.2194, 0.7095, 0.0588], ["Se", 0.8874, 0.3752, 0.9937], ["Se", 0.8865, 0.377, 0.1231], ["Mo", 0.3872, 0.0436, 0.0585], ["Se", 0.0537, 0.7095, 0.9937], ["Se", 0.0507, 0.7072, 0.1224], ["Mo", 0.2202, 0.2107, 0.0593], ["Se", 0.889, 0.8781, 0.9931], ["Se", 0.8876, 0.8765, 0.1224], ["Mo", 0.3862, 0.5433, 0.0587], ["Se", 0.0548, 0.211, 0.9943], ["Se", 0.0526, 0.2094, 0.1237], ["Mo", 0.5546, 0.8779, 0.0573], ["Se", 0.2195, 0.5428, 0.9944], ["Se", 0.2199, 0.5437, 0.1234], ["Mo", 0.5532, 0.3788, 0.0592], ["Se", 0.221, 0.0448, 0.9943], ["Se", 0.2201, 0.0425, 0.123], ["Mo", 0.723, 0.7102, 0.0571], ["Se", 0.3857, 0.3776, 0.9951], ["Se", 0.3865, 0.3779, 0.1241], ["Mo", 0.8877, 0.0437, 0.0582], ["Se", 0.5534, 0.7091, 0.9934], ["Se", 0.5579, 0.7113, 0.1203], ["Mo", 0.7209, 0.2105, 0.0586], ["Se", 0.3845, 0.8748, 0.9944], ["Se", 0.389, 0.8771, 0.1222], ["Mo", 0.8857, 0.5419, 0.0575], ["Se", 0.5539, 0.2137, 0.9954], ["Se", 0.5539, 0.2108, 0.1232], ["Mo", 0.0538, 0.8761, 0.0581], ["Se", 0.7191, 0.5419, 0.9931], ["Se", 0.722, 0.5449, 0.1228], ["Mo", 0.0533, 0.3763, 0.059], ["Se", 0.7221, 0.045, 0.9936], ["Se", 0.7201, 0.0429, 0.1226], ["Al", 0.3419, 0.249, 0.4835], ["O", 0.2458, 0.0288, 0.8554], ["Al", 0.4622, 0.5474, 0.4232], ["Al", 0.9925, 0.669, 0.6126], ["Al", 0.3663, 0.1622, 0.5703], ["O", 0.2275, 0.7677, 0.4103], ["O", 0.2829, 0.2014, 0.3404], ["O", 0.9198, 0.6536, 0.4095], ["Al", 0.619, 0.1997, 0.3957], ["Al", 0.992, 0.5155, 0.2983], ["N", 0.3194, 0.7202, 0.3086], ["Al", 0.0704, 0.6882, 0.4454], ["Al", 0.7873, 0.3534, 0.6777], ["N", 0.4431, 0.0698, 0.3766], ["N", 0.5508, 0.5857, 0.8034], ["Al", 0.4835, 0.6834, 0.7726], ["O", 0.1062, 0.8367, 0.4881], ["O", 0.2937, 0.6035, 0.6196], ["Al", 0.9527, 0.1553, 0.8201], ["Al", 0.6971, 0.172, 0.8635], ["O", 0.5179, 0.6386, 0.487], ["O", 0.8466, 0.6317, 0.7664], ["O", 0.0378, 0.3415, 0.8182], ["O", 0.1051, 0.9202, 0.3798], ["Al", 0.6999, 0.7323, 0.3487], ["O", 0.3268, 0.4764, 0.2538], ["O", 0.2654, 0.1096, 0.4439], ["Al", 0.1767, 0.5923, 0.7406], ["O", 0.0545, 0.0457, 0.6919], ["O", 0.6341, 0.1801, 0.4613], ["N", 0.8519, 0.3576, 0.7443], ["O", 0.3942, 0.9542, 0.4867], ["O", 0.5661, 0.6938, 0.3039], ["O", 0.1018, 0.5409, 0.248], ["Al", 0.6634, 0.5585, 0.7639], ["O", 0.154, 0.2774, 0.632], ["O", 0.865, 0.267, 0.6486], ["O", 0.8151, 0.8638, 0.6723], ["O", 0.0899, 0.5156, 0.3632], ["Al", 0.9481, 0.277, 0.7152], ["Al", 0.4752, 0.0465, 0.3076], ["Al", 0.6999, 0.0191, 0.786], ["O", 0.1137, 0.8344, 0.768], ["O", 0.7202, 0.1293, 0.3707], ["Al", 0.9377, 0.421, 0.8063], ["O", 0.4255, 0.7327, 0.2218], ["Al", 0.6767, 0.2868, 0.7719], ["O", 0.3002, 0.3231, 0.8106], ["O", 0.5197, 0.8907, 0.4268], ["O", 0.7245, 0.4577, 0.48], ["N", 0.9406, 0.1594, 0.5521], ["Al", 0.1991, 0.3853, 0.7884], ["N", 0.5317, 0.0595, 0.8878], ["O", 0.0715, 0.1308, 0.8499], ["Al", 0.1109, 0.9708, 0.4455], ["Al", 0.495, 0.795, 0.2863], ["O", 0.6373, 0.5987, 0.4001], ["O", 0.6877, 0.5995, 0.6959], ["Al", 0.9792, 0.9114, 0.6473], ["Al", 0.8676, 0.5206, 0.5195], ["O", 0.2463, 0.2033, 0.5455], ["O", 0.7868, 0.3401, 0.8435], ["Al", 0.7365, 0.5229, 0.4164], ["O", 0.1143, 0.2783, 0.7355], ["Al", 0.2752, 0.0554, 0.3551], ["O", 0.8671, 0.5229, 0.6521], ["Al", 0.2382, 0.1759, 0.8519], ["Al", 0.1487, 0.7587, 0.8214], ["O", 0.7911, 0.0919, 0.8482], ["O", 0.2874, 0.7065, 0.5128], ["O", 0.0168, 0.5603, 0.4895], ["O", 0.5614, 0.4426, 0.2865], ["Al", 0.8594, 0.6403, 0.6968], ["O", 0.8345, 0.7291, 0.3213], ["N", 0.8588, 0.1041, 0.7501], ["Al", 0.7496, 0.1584, 0.3003], ["O", 0.571, 0.9699, 0.2921], ["Al", 0.5863, 0.0136, 0.4968], ["Al", 0.2667, 0.3117, 0.3794], ["Al", 0.8629, 0.0188, 0.5071], ["O", 0.5514, 0.8546, 0.5253], ["O", 0.3077, 0.8125, 0.838], ["Al", 0.2684, 0.5866, 0.2519], ["Al", 0.4778, 0.0334, 0.6017], ["Al", 0.2553, 0.8505, 0.529], ["O", 0.6039, 0.1145, 0.5538], ["O", 0.5991, 0.3856, 0.7889], ["O", 0.3124, 0.9888, 0.5725], ["O", 0.7903, 0.8448, 0.5309], ["O", 0.031, 0.9719, 0.5846], ["Al", 0.6427, 0.2733, 0.5163], ["Al", 0.8938, 0.9764, 0.7266], ["O", 0.6196, 0.2111, 0.2923], ["O", 0.2525, 0.7406, 0.7046], ["O", 0.7507, 0.0365, 0.4682], ["Al", 0.6939, 0.9821, 0.4047], ["Al", 0.6147, 0.7437, 0.5412], ["O", 0.0737, 0.5896, 0.795], ["O", 0.2112, 0.815, 0.2137], ["O", 0.2977, 0.9706, 0.2973], ["Al", 0.3856, 0.9271, 0.4203], ["O", 0.4648, 0.8996, 0.6322], ["O", 0.5544, 0.862, 0.8015], ["N", 0.0175, 0.7816, 0.6677], ["Al", 0.9787, 0.7629, 0.3517], ["Al", 0.4394, 0.1858, 0.6878], ["O", 0.3601, 0.6308, 0.4202], ["O", 0.06, 0.7015, 0.3126], ["Al", 0.1911, 0.8597, 0.7057], ["Al", 0.6579, 0.3795, 0.3062], ["Al", 0.6382, 0.7139, 0.6655], ["Al", 0.9466, 0.8457, 0.5319], ["O", 0.8854, 0.8905, 0.7823], ["Al", 0.476, 0.412, 0.8238], ["O", 0.6173, 0.2654, 0.7041], ["O", 0.9885, 0.9782, 0.4813], ["Al", 0.2158, 0.7931, 0.2801], ["O", 0.3843, 0.4757, 0.3582], ["O", 0.0991, 0.2707, 0.3873], ["Al", 0.1646, 0.4395, 0.6371], ["O", 0.0065, 0.7551, 0.8558], ["Al", 0.1944, 0.6045, 0.5639], ["O", 0.2925, 0.5605, 0.7752], ["O", 0.8265, 0.4975, 0.2849], ["O", 0.6085, 0.1112, 0.7946], ["Al", 0.2589, 0.648, 0.3728], ["O", 0.3578, 0.3742, 0.4433], ["Al", 0.4551, 0.5048, 0.2955], ["O", 0.8998, 0.6736, 0.5566], ["Al", 0.9532, 0.7928, 0.7943], ["O", 0.4165, 0.2944, 0.8788], ["O", 0.4763, 0.1877, 0.6212], ["O", 0.4793, 0.2608, 0.5201], ["O", 0.9008, 0.3271, 0.3149], ["O", 0.3534, 0.2708, 0.6987], ["O", 0.1454, 0.7214, 0.5821], ["O", 0.0689, 0.4387, 0.582], ["O", 0.806, 0.3624, 0.5524], ["O", 0.0943, 0.4592, 0.6952], ["Al", 0.398, 0.7493, 0.6633], ["O", 0.5987, 0.6792, 0.6017], ["O", 0.3264, 0.0173, 0.7], ["Al", 0.9033, 0.2854, 0.5782], ["O", 0.6784, 0.3731, 0.3769], ["O", 0.8339, 0.1158, 0.256], ["N", 0.5112, 0.7225, 0.7043], ["Al", 0.0189, 0.3421, 0.36], ["O", 0.7436, 0.8838, 0.376], ["Al", 0.0881, 0.1603, 0.5753], ["Al", 0.4364, 0.7386, 0.476], ["Al", 0.4693, 0.937, 0.8351], ["Al", 0.1873, 0.2161, 0.6922], ["H", 0.7904, 0.0252, 0.2433], ["H", 0.2389, 0.9079, 0.2068], ["H", 0.8294, 0.5849, 0.283], ["H", 0.4737, 0.7059, 0.1984], ["H", 0.3281, 0.0388, 0.8701], ["H", 0.03, 0.8175, 0.8844], ["H", 0.5055, 0.0274, 0.9246], ["H", 0.4664, 0.2617, 0.8983]]}, "definitions": "The barrier for holes is the channel's valence edge less the insulator's, and that for electrons is the insulator's conduction edge less the channel's. By our own rule, the glass's valence edge passes over one filled level for every 20 anions, which in oxides usually puts it 0.2 to 0.7 eV under the highest, and with nitrogen can put it further. Its conduction edge passes over up to as many empty levels that are spread over fewer than ten atoms.", "run_times": ["r²SCAN and HSE06 on the channel in our DFT code, 2 runs (3 to 12 atoms): 10 to 58 s each on 16 vCPUs (AMD EPYC).", "melt, quench and vibrations of the glass with PET-MAD, 6 runs (124 atoms): 1,336 to 3,092 s each on 4 vCPUs (AMD EPYC, Intel Xeon).", "r²SCAN relaxation of the glass in our DFT code, 6 runs (124 atoms): 96 to 401 s each on 16 vCPUs (AMD EPYC, Intel Xeon).", "levels of the glass in our DFT code, once with HSE06 and twice with dielectric-dependent PBE0, 6 runs (124 atoms): 102 to 258 s each on 16 vCPUs (AMD EPYC, Intel Xeon).", "melt and quench of the film with PET-MAD, 16 runs (160 atoms): 1,714 to 3,637 s each on 4 vCPUs (AMD EPYC).", "relaxation of the sheet on the film with PET-MAD and D3, 16 runs (196 atoms): 605 to 812 s each on 4 vCPUs (AMD EPYC).", "r²SCAN+rVV10 relaxation of the stack in our DFT code, 16 runs (196 atoms): 85 to 133 s each on 16 vCPUs (AMD EPYC, Intel Xeon)."]}